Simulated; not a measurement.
{"formula": "AgTeS", "space_group": "P1", "property": "Bader charges", "method": {"name": "r²SCAN+rVV10, with Bader's analysis of the density", "program": "our DFT code", "known_error": "In our tests on over 100 crystals, our DFT code's and VASP's mean charges of an element differed by 0.01 e in the median, and by about 0.3 e at most, in perchlorates, where our DFT code's match a calculation with all the electrons."}, "notes": ["Sites are numbered by element in the order of the structure's list, and are given only where an element's atoms differ by 0.05 e or more.", "A Bader charge is not an oxidation state: in a salt it's usually smaller, and in an alloy it also counts how the atoms share the space.", "Our own script averages the atoms' charges, and gives any maximum of the density on a bond between two like atoms of a non-metal or metalloid to those atoms.", "The values leave out spin–orbit coupling.", "The remaining notes are on the crystal's structure and ground state.", "r²SCAN+rVV10 puts Cu's and Ag's filled d levels too high, so such a compound's gap is typically 0.6 to 1.1 eV too narrow, and can close."], "caution": "The crystal's structure or ground state is in some doubt; see the notes after the results.", "values": {"mean_charges_e": {"Ag": 0.33, "Te": 0.36, "S": -0.69}, "charges_of_unlike_sites_e": {"Te1": 0.19, "Te2": 0.54, "S1": -0.73, "S2": -0.66}, "mean_basin_volumes_Å3": {"Ag": 20.4, "Te": 27.9, "S": 24.1}}, "structure": {"cell": {"a": 4.841, "b": 5.374, "c": 6.514, "alpha": 83.49, "beta": 72.12, "gamma": 63.93}, "sites": [["Ag", "1a", 0, 0, 0], ["Ag", "1a", 0.344, 0.3621, 0.2244], ["Te", "1a", 0.0507, 0.4879, 0.8605], ["Te", "1a", 0.7117, 0.6742, 0.5048], ["S", "1a", 0.4895, 0.8399, 0.1662], ["S", "1a", 0.6002, 0.2688, 0.559]], "relaxed_in": "r²SCAN+rVV10", "starting_structure": "a calculated one from the Alexandria database"}, "ground_state": {"method": "r²SCAN+rVV10", "program": "our DFT code", "energy_above_hull_meV_per_atom": 98, "magnetic_order": "none"}, "notes_on_the_results": {"notes": ["The remaining notes are on the crystal's structure and ground state.", "Started from a learned potential's guess instead, DFT relaxes the crystal into another form, with space group P1 and 23.85 Å³ per atom, which is 41 meV per atom lower, and which the energy above the hull doesn't count."]}, "run_times": {"this_property": ["Our DFT code, r²SCAN+rVV10 single point with Bader charges (6 atoms, 280 k-points): 15 s on 16 vCPUs (AMD EPYC)."]}}